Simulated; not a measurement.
{"formula": "MoN", "space_group": "P6_3mc", "property": "relaxed structure and ground state", "method": {"name": "vdW-DF2", "program": "VASP 6.6.1", "in_general": "The crystal is relaxed with density functional theory in VASP, a plane-wave PAW code, using vdW-DF2, a nonlocal van der Waals functional, with spin. DFT starts from a learned potential's guess (PET-MAD or PET-OMat) where that lies near the starting structure, and from the starting structure too where the guess goes far. A few collinear magnetic orders are tried wherever a moment survives, and the relaxation keeps the starting symmetry unless such an order lowers it. All this is at 0 K, for perfectly ordered crystals, without zero-point energy, spin–orbit coupling or a Hubbard U. VASP gives the energies, forces and stresses, and our own optimiser moves the atoms and the cell, with the stress corrected for the finite cutoff."}, "structure": {"cell": {"a": 5.909, "c": 5.763}, "sites": [["Mo", "2a", 0, 0, 0], ["Mo", "6c", 0.4854, 0.5146, 0.0089], ["N", "2b", "1/3", "2/3", 0.7322], ["N", "6c", 0.1664, 0.8336, 0.2653]], "relaxed_in": "vdW-DF2", "starting_structure": "a measured one from the Crystallography Open Database", "before_relaxation": {"space_group": "P6_3mc", "cell": {"a": 5.737, "c": 5.619}, "sites": [["Mo", "2a", 0, 0, 0], ["Mo", "6c", 0.4885, 0.5115, 0], ["N", "2b", "1/3", "2/3", 0.73], ["N", "6c", 0.1676, 0.8324, 0.2575]]}}, "values": {"volume_Å3_per_atom": 10.89, "density_g_per_cm3": 8.38, "formation_energy_eV_per_atom": -0.328, "band_gap_eV": 0.0, "magnetic_order": "none"}, "measured": ["Measured at an unlisted temperature: a = 5.737 Å and c = 5.619 Å (Bull et al., Journal of Solid State Chemistry 177, 1488, 2004; COD 1532798). The relaxed volume is 8.8% larger. In the measured cell, the relaxed fractional coordinates put every atom within 0.04 Å of its measured place."], "notes_on_the_results": {"notes": ["Relaxed MoN: space group P6_3mc, 16 atoms in the primitive cell, 10.89 Å³ per atom, 8.38 g/cm³", "Neighbours: Mo1 has 6 N (3 at 2.17 and 3 at 2.29 Å) and 8 Mo (2 at 2.88 and 6 at 2.96 Å) [MoN₆ octahedron, angles 80 to 97°]. Mo2 has 6 N at 2.21 to 2.27 Å and 8 Mo at 2.70 to 3.21 Å [MoN₆ octahedron, angles 81 to 105°]. N1 has 6 Mo (3 at 2.23 and 3 at 2.26 Å). N2 has 6 Mo at 2.17 to 2.29 Å.", "Formation energy: −0.328 eV per atom, from bcc Mo (space group Im-3m) and N₂ molecules.", "Magnetism: no moments. No lower state came from starting with parallel spins.", "Band gap (vdW-DF2): none, so it is a metal. The density of states at the Fermi level, averaged over about 0.1 eV, is 0.41 per eV per atom."]}, "run_times": {"this_calculation": ["VASP, vdW-DF2 single point, 4 runs (16 atoms): from 56 s (36 k-points, spin-polarised, light settings) to 1.7 min (7×7×7 k-mesh) on 32 vCPUs, summing to 5.0 min.", "The learned potential PET-OMat, finite-difference Hessian to precondition DFT's relaxation, 2 runs (16 atoms): 9 to 10 s each on 4 vCPUs (Intel Xeon).", "VASP, vdW-DF2 relaxation, 2 runs (16 atoms): 5.5 min (7×7×7 k-mesh, 5 steps) and 8.1 min (5×5×5 k-mesh, 9 steps) on 32 vCPUs (Intel Xeon).", "VASP, vdW-DF2 single point with band energies (16 atoms, 7×7×7 k-mesh, bands at 80 k-points): 2.5 min on 32 vCPUs (Intel Xeon).", "Together these used 11 vCPU-hours."]}}